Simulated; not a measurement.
{"formula": "BaAu2P4", "space_group": "Fddd", "property": "infrared spectrum", "method": {"name": "r²SCAN, from the harmonic vibrations at Γ and the Born charges", "program": "dft", "known_error": "In our tests of r²SCAN on 200 measured infrared and Raman lines of 41 crystals, half of the frequencies were within 1.6% and nine in ten within 7%, soft ones worst, but no intensity was compared with a measurement."}, "notes": ["By symmetry, the optical modes are 4Ag + 5B1g + 6B2g + 6B3g, seen in Raman spectra alone; 4B1u + 5B2u + 5B3u, seen in infrared spectra alone; and 4Au, seen in neither.", "Only a few kinds of bond are examined in naming a mode's motion, so it may also stretch others.", "The lines are at their harmonic, transverse frequencies. Stability away from Γ wasn't calculated. Intensities are areas, averaged over directions and for a mole of the formula as it's written. A relative one has the largest as 100, and is null where symmetry forbids the line. Brackets give the direction of the field that is absorbed. Only the main shares of the kinetic energy are given.", "The values leave out spin–orbit coupling."], "caution": "The crystal's structure or ground state is in some doubt; see the notes after the results.", "structure": {"origin_choice": 2, "cell": {"a": 6.456, "b": 9.061, "c": 22.313}, "sites": [["Ba", "8a", 0.125, 0.125, 0.125], ["Au", "16g", 0.125, 0.125, 0.2892], ["P", "32h", 0.0638, 0.0116, 0.546]], "relaxed_in": "r²SCAN", "starting_structure": "a measured one from the Crystallography Open Database"}, "values": {"infrared_active_lines": 14, "strongest_line_cm-1": 305, "its_intensity_km_per_mol": 151, "total_intensity_km_per_mol": 562, "highest_polar_longitudinal_frequency_cm-1": 430, "lines": [{"frequency_cm-1": 21, "symmetry": "B3u (∥ a)", "relative_intensity": 5, "raman_active": false, "kinetic_energy": "Au 67%, P 25%"}, {"frequency_cm-1": 29, "symmetry": "B2u (∥ b)", "relative_intensity": 4, "raman_active": false, "kinetic_energy": "Au 73%, P 19%"}, {"frequency_cm-1": 35, "symmetry": "B2g", "relative_intensity": null, "raman_active": true, "kinetic_energy": "Ba 59%, Au 40%"}, {"frequency_cm-1": 47, "symmetry": "B3g", "relative_intensity": null, "raman_active": true, "kinetic_energy": "Ba 69%, Au 28%"}, {"frequency_cm-1": 56, "symmetry": "Au", "relative_intensity": null, "raman_active": false, "kinetic_energy": "Au 87%"}, {"frequency_cm-1": 63, "symmetry": "B3g", "relative_intensity": null, "raman_active": true, "kinetic_energy": "Au 89%"}, {"frequency_cm-1": 64, "symmetry": "B2u (∥ b)", "relative_intensity": 49, "raman_active": false, "kinetic_energy": "Ba 69%, P 16%, Au 15%"}, {"frequency_cm-1": 70, "symmetry": "B1g", "relative_intensity": null, "raman_active": true, "kinetic_energy": "Au 86%"}, {"frequency_cm-1": 71, "symmetry": "B3u (∥ a)", "relative_intensity": 62, "raman_active": false, "kinetic_energy": "Ba 71%, Au 25%"}, {"frequency_cm-1": 73, "symmetry": "B2g", "relative_intensity": null, "raman_active": true, "kinetic_energy": "Au 67%, Ba 22%"}, {"frequency_cm-1": 74, "symmetry": "Ag", "relative_intensity": null, "raman_active": true, "kinetic_energy": "Au 99%"}, {"frequency_cm-1": 76, "symmetry": "B1u (∥ c)", "relative_intensity": 66, "raman_active": false, "kinetic_energy": "Ba 79%, Au 17%"}, {"frequency_cm-1": 83, "symmetry": "B2g", "relative_intensity": null, "raman_active": true, "kinetic_energy": "Au 75%, Ba 19%"}, {"frequency_cm-1": 87, "symmetry": "B3g", "relative_intensity": null, "raman_active": true, "kinetic_energy": "Au 65%, Ba 28%"}, {"frequency_cm-1": 92, "symmetry": "B1g", "relative_intensity": null, "raman_active": true, "kinetic_energy": "Ba 87%"}, {"frequency_cm-1": 123, "symmetry": "B2u (∥ b)", "relative_intensity": 0, "raman_active": false, "kinetic_energy": "P 70%, Au 28%"}, {"frequency_cm-1": 125, "symmetry": "B3u (∥ a)", "relative_intensity": 2, "raman_active": false, "kinetic_energy": "P 76%, Au 23%"}, {"frequency_cm-1": 134, "symmetry": "B3u (∥ a)", "relative_intensity": 14, "raman_active": false, "kinetic_energy": "P 97%"}, {"frequency_cm-1": 141, "symmetry": "B1u (∥ c)", "relative_intensity": 6, "raman_active": false, "kinetic_energy": "P 77%, Au 23%"}, {"frequency_cm-1": 146, "symmetry": "B2u (∥ b)", "relative_intensity": 4, "raman_active": false, "kinetic_energy": "P 99%"}, {"frequency_cm-1": 152, "symmetry": "Au", "relative_intensity": null, "raman_active": false, "kinetic_energy": "P 87%"}, {"frequency_cm-1": 258, "symmetry": "B3g", "relative_intensity": null, "raman_active": true, "kinetic_energy": "P 99%"}, {"frequency_cm-1": 261, "symmetry": "B2g", "relative_intensity": null, "raman_active": true, "kinetic_energy": "P 99%"}, {"frequency_cm-1": 305, "symmetry": "B3u (∥ a)", "relative_intensity": 100, "raman_active": false, "kinetic_energy": "P 77%, Au 23%"}, {"frequency_cm-1": 306, "symmetry": "B3g", "relative_intensity": null, "raman_active": true, "kinetic_energy": "P 83%, Au 17%"}, {"frequency_cm-1": 306, "symmetry": "B2g", "relative_intensity": null, "raman_active": true, "kinetic_energy": "P 83%, Au 17%"}, {"frequency_cm-1": 307, "symmetry": "B2u (∥ b)", "relative_intensity": 54, "raman_active": false, "kinetic_energy": "P 78%, Au 22%"}, {"frequency_cm-1": 321, "symmetry": "B1g", "relative_intensity": null, "raman_active": true, "kinetic_energy": "P 99%"}, {"frequency_cm-1": 325, "symmetry": "B1u (∥ c)", "relative_intensity": 7, "raman_active": false, "kinetic_energy": "P 100%"}, {"frequency_cm-1": 329, "symmetry": "Au", "relative_intensity": null, "raman_active": false, "kinetic_energy": "P 100%"}, {"frequency_cm-1": 330, "symmetry": "Ag", "relative_intensity": null, "raman_active": true, "kinetic_energy": "P 99%"}, {"frequency_cm-1": 415, "symmetry": "Ag", "relative_intensity": null, "raman_active": true, "kinetic_energy": "P 100%", "motion": "stretches P–P"}, {"frequency_cm-1": 418, "symmetry": "B1g", "relative_intensity": null, "raman_active": true, "kinetic_energy": "P 100%", "motion": "stretches P–P"}, {"frequency_cm-1": 430, "symmetry": "B1u (∥ c)", "relative_intensity": 0, "raman_active": false, "kinetic_energy": "P 100%", "motion": "stretches P–P"}, {"frequency_cm-1": 430, "symmetry": "Au", "relative_intensity": null, "raman_active": false, "kinetic_energy": "P 100%", "motion": "stretches P–P"}, {"frequency_cm-1": 442, "symmetry": "B3g", "relative_intensity": null, "raman_active": true, "kinetic_energy": "P 100%", "motion": "stretches P–P"}, {"frequency_cm-1": 444, "symmetry": "B2g", "relative_intensity": null, "raman_active": true, "kinetic_energy": "P 100%", "motion": "stretches P–P"}, {"frequency_cm-1": 453, "symmetry": "B1g", "relative_intensity": null, "raman_active": true, "kinetic_energy": "P 100%", "motion": "stretches P–P"}, {"frequency_cm-1": 454, "symmetry": "Ag", "relative_intensity": null, "raman_active": true, "kinetic_energy": "P 100%", "motion": "stretches P–P"}]}, "ground_state": {"method": "r²SCAN", "program": "dft", "energy_above_hull_meV_per_atom": 0, "magnetic_order": "none"}, "notes_on_the_results": {"notes": ["The Born charges, as means over directions and each element's atoms, are 3.32 for Ba, −0.22 for Au and −0.72 for P. A line's dipole needn't follow from the mean Born charges, since their principal values run from −0.91 to 1.07 for Au and from −1.45 to −0.33 for P.", "The remaining notes are on the crystal's structure and ground state.", "In r²SCAN, a gap as narrow as this crystal's is often half the real one, or less."]}, "run_times": {"this_property": ["r²SCAN DFPT Γ-point phonons, permittivity and Born charges with their ground state (14 atoms, 96 k-points, 280-point k-mesh for the density and further k-points of its own for the field's response): 2.0 min on 16 vCPUs (AMD EPYC).", "r²SCAN DFPT Γ-point phonons with their ground state (14 atoms, 297 k-points): 1.8 min on 16 vCPUs (AMD EPYC).", "Together these used 62 vCPU-minutes."]}}